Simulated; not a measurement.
{"property": "capture of carriers at a defect's level", "host": "crystalline InGaZnO₄, with Ga and Zn ordered in rows", "formula": "InGaZnO4", "space_group": "P2/m", "defect": "Co on a site of Ga", "symbol": "Co_Ga", "level": "(0/-1)", "series": ["Capture at the levels of Co_Ga in crystalline InGaZnO₄, with Ga and Zn ordered in rows", "Capture at the (0/-1) level of Co_Ga in crystalline InGaZnO₄, with Ga and Zn ordered in rows, alone and with a neighbouring defect", "Capture at the (0/-1) level of defects on a site of Ga in crystalline InGaZnO₄, with Ga and Zn ordered in rows", "Capture at the (0/-1) level of Co on a cation's site, in several hosts"], "method": "Every value is calculated by DFT, and not measured, in our plane-wave PAW DFT code. Each is under its method's name: the screened hybrid HSE06; DD-r²SCAN, which is r²SCAN with a share of 1/ε∞ = 0.247 of unscreened exact exchange; the middle-range hybrid HISS; or plain r²SCAN, whose gap is too narrow. The cell has 168 sites, on r²SCAN's lattice, with one mean-value k-point and smooth cutoffs centred on 510 eV (HSE06 and HISS) and 540 eV (DD-r²SCAN and r²SCAN). Each charge's start came from a search of many sites, shapes and spins in r²SCAN and HSE06. HSE06 relaxed those starts. To find two states that a downhill path joins, one charge's structure is then given the other charge and relaxed. Each method relaxed both states at those spins, and followed each along the line through the minima, with closed shells kept unpolarised. Lower electronic states were searched for at both minima's structures, and not at the other points. The points take a looser SCF tolerance than the default, which moved a test's energy by under 0.2 meV. Where the carrier leaves its orbital on the defect, the difference of the two curves is extended as a straight line. Levels have Kumagai and Oba's correction (Phys. Rev. B 89, 195205), and count from that method's own band edges. The ions beyond the cell are added, as a second vibration that a point charge displaces, to the relaxation energies, Huang–Rhys factors, light, barriers and cross-sections. Cross-sections follow Alkauskas, Yan and Van de Walle (Phys. Rev. B 90, 075202), on each method's anharmonic curves. All take HSE06's electron–phonon coupling with the bands within 26 meV of the edge, uncorrected for the cell's charge, and a point charge's Sommerfeld factor at HSE06's harmonic mean mass. That analysis is by our own code. There is no spin–orbit coupling, dispersion term, vibrational entropy or narrowing of the gap by vibrations.", "lab_check": {"result": "This kind missed most of the marks that were set before it was compared with measurements. Only its levels passed. The figures are HSE06's, mostly for Si, Ge and GaN, and no gate oxide or silicon nitride was checked.", "levels": "Passed in HSE06 and DD-r²SCAN, and missed in the other two. 55 of 57 were found, and missed by 0.13 eV on average (10% of the gap), and by up to 0.67. DD-r²SCAN's missed by 0.13, HISS's by 0.18 and r²SCAN's by 0.28. Differences within a host missed by 0.14 eV, which is 90% of their mean size, though those over 0.2 eV had the right sign in 93% of pairs. The only three in oxides (Ga₂O₃ and ZnO) were all about 0.4 eV too shallow (34 to 71% of their depth). HSE06's gaps of GaN and AlN are 8% too narrow, and the other hybrids' 5 to 16% too wide. Oxides' gaps may be further off.", "relaxation_energies": "Missed. 20 were too large by 0.17 eV on average (53% of the measured mean), as an offset and not a factor, and the other hybrids' were larger still. In GaN about 0.07 eV of that comes from how the measured ones are defined. Changes within a host were good to 28%, and those over 0.1 eV had the right sign in 96% of pairs. Ten phonon energies were 37% too low, largely as they leave out the ions beyond the cell.", "light": "Missed. All 16 energies were too low, by 0.45 eV on average (17%; DD-r²SCAN's missed by 12% and HISS's by 11%) and by up to 1.3 in ZnO, though changes over 0.2 eV within a host all had the right sign. Ten widths in GaN were within 11% on average, but their order was unreliable.", "cross_sections": "Missed badly. 30 of 44 got a value. The 16 that release under three times their relaxation energy were off by a median factor of 10, and by up to 10⁵. The other 14 were off by a median factor of about 6,000, and by up to 10¹⁰ or more, nearly all too low, as were all 7 at attractive centres.", "barriers": "Missed. The cross-sections' own had a value for only 11, which missed by 0.02 eV on average, or as much as their size. Of the 16 classical barriers on the curves, 8 were under 0.1 eV, and the rest were 0.12 to 2.3 eV. So a high barrier or a small cross-section here doesn't show that the real capture is slow."}, "known_error": "A random sample, of 69 levels of 25 defects, was repeated in HSE06 in a cell about twice as large, at one k-point. In gaps over 2 eV the levels moved by 0.3% of the gap on average, the relaxation energies by 1.5% of their mean and the barriers by 5% of theirs. In narrower gaps those were 1.3%, 7% and 27%, the last mostly in a few cases. Cross-sections typically moved under twofold, but at worst by over 10⁵ (in Ge). By the later, fuller set of those repeats, about one in nine distances between the minima, and one in seven Huang–Rhys factors, moved by 10% or more. Searching 26 crossings in all coordinates changed their barriers by about 20% of their mean, and lowered 5 by over 0.1 eV. In a small cell, VASP's HSE06 repeated 172 sums of the two relaxation energies to 0.3% of their mean in the wider gaps, and to 0.5% in the narrower. In one more it ended in another electronic state, and was 55% higher. A barrier that rests on an extended curve is rough. Searching 47 defects again, with three times the random moves, found a state that was over 0.1 eV lower at 5 of their 154 stable charges (3%), all in oxides.", "definitions": "Q is the mass-weighted distance along the straight line from the higher charge's minimum (x = 0) to the lower's (x = 1). A charge's relaxation energy is its energy at the other's structure above its own minimum. Its phonon energy is from the cell's curvature along Q about that minimum, and its Huang–Rhys factor counts the phonons in its relaxation. A barrier on the curves is the least classical energy at which the two states meet, with the carrier at its band's edge. Tunnelling or a crossing off the line can make a real activation energy far lower, and a repulsive centre's field adds to it. Marcus's is (released − λ)²/4λ, for the mean relaxation energy λ, where the two are within twofold. A capture is inverted if it releases more than the final charge's relaxation energy. Light's energies are vertical ones, between the level and that band's edge. They're given where they lie in the gap and both charges keep the carrier on the defect, and don't show that it glows. A width is at half height, for a Gaussian. It takes one vibration along the line for all those in the cell, and so is narrower than they would give wherever soft and stiff ones both take part. A cross-section is for direct capture by many phonons alone, into one final structure, and is the coefficient over √(3kT/m), with the density-of-states mass. It leaves out capture through excited or hydrogen-like states, other vibrations, Auger capture and light, so a real one can be far larger. The carrier is taken to be in its band, though many oxides trap holes by themselves. A host's atom between the sites, with an empty site beside it, has sometimes just swung aside by about 1 Å, with its bonds whole. A small v is a vacancy.", "band_gap_eV": {"HSE06": 3.02, "DD-r²SCAN": 4.08, "HISS": 4.04, "r²SCAN": 1.79}, "level_above_valence_band_eV": {"HSE06": 2.09, "DD-r²SCAN": 2.55, "HISS": 2.28, "r²SCAN": 1.55}, "distance_between_the_minima_u½Å": {"HSE06": 2.32, "DD-r²SCAN": 2.36, "HISS": 2.36, "r²SCAN": 2.25}, "longest_move_of_an_atom_Å": {"HSE06": 0.16, "DD-r²SCAN": 0.17, "HISS": 0.17, "r²SCAN": 0.15}, "part_of_each_relaxation_energy_from_ions_beyond_the_cell_eV": 0.26, "states": [{"charge": 0, "net_spin_μB": 4, "structure_in_HSE06": "One Co lies on a 5-fold site of Ga, with 5 O at 1.87 to 2.15 Å.", "relaxation_energy_eV": {"HSE06": 1.03, "DD-r²SCAN": 1.12, "HISS": 1.17, "r²SCAN": 0.83}, "phonon_energy_meV": {"HSE06": 36, "DD-r²SCAN": 38, "HISS": 39, "r²SCAN": 32}, "Huang_Rhys_factor": {"HSE06": 25.0, "DD-r²SCAN": 26.0, "HISS": 27.0, "r²SCAN": 21.0}}, {"charge": -1, "net_spin_μB": 3, "structure_in_HSE06": "One Co lies on a 5-fold site of Ga, with 5 O at 2.00 to 2.27 Å.", "relaxation_energy_eV": {"HSE06": 1.04, "DD-r²SCAN": 1.12, "HISS": 1.16, "r²SCAN": 0.82}, "phonon_energy_meV": {"HSE06": 34, "DD-r²SCAN": 35, "HISS": 36, "r²SCAN": 31}, "Huang_Rhys_factor": {"HSE06": 27.0, "DD-r²SCAN": 28.0, "HISS": 29.0, "r²SCAN": 21.0}}], "electron_capture": {"reaction": "Co_Ga(0) + e⁻ → Co_Ga(-1)", "centre": "neutral", "energy_released_eV": {"HSE06": 0.93, "DD-r²SCAN": 1.53, "HISS": 1.77, "r²SCAN": 0.24}, "barrier_on_the_curves_eV": {"HSE06": 0.0, "DD-r²SCAN": 0.04, "HISS": 0.08}, "Marcus's_barrier_eV": {"HSE06": 0.0, "DD-r²SCAN": 0.04, "HISS": 0.08, "r²SCAN": 0.1}, "emitted_light_eV": {"DD-r²SCAN": 0.41, "HISS": 0.61}, "absorbed_light_that_frees_the_carrier_eV": {"HSE06": 1.96, "DD-r²SCAN": 2.65, "HISS": 2.93, "r²SCAN": 1.08}, "doubts_on_the_cross_section": "The coupling along the line is very weak, as it is where symmetry forbids it, so other vibrations, or a band just past the edge, may carry the capture.", "direct_multiphonon_cross_section_at_300_K_cm²": {"HSE06": 2.5e-18, "DD-r²SCAN": 1.1e-18, "HISS": 3.7e-19, "r²SCAN": 3.6e-20}, "its_range_among_the_hybrids_in_decades": 0.8, "in_HSE06": {"coupling_eV_per_u½Å": 0.0006, "coupling_taken_at": "Co_Ga(-1)", "Sommerfeld_factor_at_300_K": 1.0, "coefficient_at_300_K_cm³_per_s": 5.9e-11, "cross_section_cm²": {"150 K": 4.1e-18, "450 K": 1.8e-18}, "its_activation_energy_near_300_K_eV": -0.02}}, "hole_capture": {"reaction": "Co_Ga(-1) + h⁺ → Co_Ga(0)", "centre": "attractive", "energy_released_eV": {"HSE06": 2.09, "DD-r²SCAN": 2.55, "HISS": 2.28, "r²SCAN": 1.55}, "barrier_rests_on_an_extended_curve_in": "r²SCAN", "Marcus's_barrier_eV": {"HSE06": 0.27, "DD-r²SCAN": 0.46, "HISS": 0.27, "r²SCAN": 0.16}, "emitted_light_eV": {"HSE06": 1.06, "DD-r²SCAN": 1.43, "HISS": 1.11, "r²SCAN": 0.72}, "its_width_at_0_K_eV": {"HSE06": 0.49, "DD-r²SCAN": 0.51, "HISS": 0.52, "r²SCAN": 0.43}, "absorbed_light_that_frees_the_carrier_eV": {"DD-r²SCAN": 3.67, "HISS": 3.44}, "doubts_on_the_cross_section": "An attractive centre often captures much faster through its hydrogen-like states.", "direct_multiphonon_cross_section_at_300_K_cm²": {"HSE06": 8.2e-18, "DD-r²SCAN": 6.8e-20, "HISS": 9.5e-18, "r²SCAN": 1.8e-16}, "its_range_among_the_hybrids_in_decades": 2.1, "in_HSE06": {"coupling_eV_per_u½Å": 0.0054, "coupling_taken_at": "Co_Ga(0)", "Sommerfeld_factor_at_300_K": 18.0, "coefficient_at_300_K_cm³_per_s": 6.7e-11, "cross_section_cm²": {"150 K": 3e-18, "450 K": 2.4e-17}, "its_activation_energy_near_300_K_eV": 0.06}}, "agreement_between_methods": {"the_level_lies": {"in the gap's upper half": "HSE06, DD-r²SCAN, HISS and r²SCAN"}, "the_lower_barrier_on_the_curves_is": {"the electron's": "HSE06, DD-r²SCAN, HISS and r²SCAN"}, "the_electron's_capture_is": {"not inverted": "HSE06 and r²SCAN", "inverted": "DD-r²SCAN and HISS"}, "the_hole's_capture_is": {"inverted": "HSE06, DD-r²SCAN, HISS and r²SCAN"}, "range_of_λ_among_the_hybrids_as_percent_of_its_mean": 12}, "atoms_in_HSE06": {"orbital_that_takes_the_carrier": "By Löwdin's projections at x = 0.5 and one k-point, which can make like atoms differ, it has 84% on Co1 (mostly d), and 0% on the half of the atoms that is furthest from the defect.", "bonds_and_near_distances_that_change_most_Å_from_0_to_-1": ["Zn2–O2 2.388 → 2.192", "Zn1–O1 2.388 → 2.195", "O1–Co1 1.871 → 2.020", "O2–Co1 1.872 → 2.020", "O5–Co1 2.152 → 2.267", "Ga1–O3 2.103 → 2.014"], "columns": "atom | place at x = 0, in Å from the defect's middle | move to x = 1, in Å | moments at x = 0 and 1, in μB | Bader charges likewise", "nearest_atoms": ["Co1 | 0.00 0.00 0.00 | 0.04 0.02 0.03 | 3.15 2.70 | 1.75 1.37", "O1 | -1.56 1.02 -0.16 | -0.11 0.04 -0.10 | 0.18 0.05 | -1.28 -1.34", "O2 | 0.10 -1.86 -0.16 | -0.01 -0.12 -0.11 | 0.18 0.05 | -1.28 -1.34", "O3 | 1.63 0.94 -0.31 | 0.10 0.05 -0.06 | 0.15 0.06 | -1.29 -1.33", "O4 | 0.03 0.02 1.98 | 0.00 0.00 0.06 | 0.11 0.05 | -1.30 -1.32", "O5 | 0.05 0.03 -2.15 | 0.03 0.02 -0.09 | 0.07 0.03 | -1.32 -1.34", "Ga1 | 1.66 0.96 -2.42 | 0.02 0.01 0.03 | 0.00 0.00 | 1.99 1.99", "Zn1 | -1.64 0.96 -2.55 | 0.01 0.01 0.09 | 0.00 0.00 | 1.35 1.36", "Zn2 | 0.01 -1.90 -2.55 | 0.01 0.00 0.09 | 0.00 0.00 | 1.35 1.36"]}, "curves_in_HSE06": {"columns": "x | Q in u½Å | the cell's energy in eV above its own minimum, of Co_Ga(0) | of Co_Ga(-1). Brackets mark a point that the curve leaves out, as one charge's electrons are changing their state there or before it, and a dash one that wasn't obtained.", "points": ["-1.62 | -3.75 | 2.614 | –", "-1.21 | -2.81 | 1.415 | –", "-0.82 | -1.89 | 0.615 | (2.364)", "-0.41 | -0.96 | 0.152 | 1.580", "0.00 | 0.00 | 0.000 | 0.776", "0.25 | 0.58 | 0.052 | 0.432", "0.50 | 1.16 | 0.202 | 0.190", "0.75 | 1.74 | 0.444 | 0.047", "1.00 | 2.32 | 0.771 | 0.000", "1.43 | 3.32 | 1.519 | 0.136", "1.91 | 4.42 | 2.592 | 0.598", "2.39 | 5.54 | (3.289) | 1.404", "2.89 | 6.69 | – | 2.612"]}, "host_crystal": {"primitive_cell_Å": ["6.6346 0.0248 0.0275", "-1.6479 2.8543 0.0000", "1.6985 0.9806 8.6074"], "supercell_matrix": [[-2, -3, 1], [0, 3, -1], [-1, -3, -1]], "nearest_image_Å": 13.2, "means_over_directions_in_r²SCAN": {"optical_permittivity": 4.05, "static_permittivity": 11.9, "mean_longitudinal_optical_phonon_meV": 70}, "masses_of_one_band_and_valley_in_HSE06": {"electron": {"density_of_states": 0.25, "harmonic_mean": 0.25}, "hole": {"density_of_states": 2.1, "harmonic_mean": 1.7}}}, "run_times": ["HSE06 relaxation and search for lower electronic states in our DFT code, 3 runs (168 atoms): 43 to 73 s each on one H200.", "HSE06 in our DFT code: both charges' relaxations, the points of both curves, and the searches for lower electronic states (168 atoms): 388 s on one H200.", "HSE06 relaxation of the perfect supercell, and band edges in the primitive cell, in our DFT code (168 atoms): 20 s on one H200.", "HSE06 electron–phonon couplings with the band edges in our DFT code (168 atoms): 230 s on one H200.", "DD-r²SCAN in our DFT code: both charges' relaxations, the points of both curves, and the searches for lower electronic states (168 atoms): 524 s on one H200.", "DD-r²SCAN relaxation of the perfect supercell, and band edges in the primitive cell, in our DFT code (168 atoms): 27 s on one H200.", "HISS in our DFT code: both charges' relaxations, the points of both curves, and the searches for lower electronic states (168 atoms): 478 s on one H200.", "HISS relaxation of the perfect supercell, and band edges in the primitive cell, in our DFT code (168 atoms): 41 s on one H200.", "r²SCAN in our DFT code: both charges' relaxations, the points of both curves, and the searches for lower electronic states (168 atoms): 1,590 s on 32 vCPUs (AMD EPYC).", "r²SCAN relaxation of the perfect supercell, and band edges in the primitive cell, in our DFT code (168 atoms): 18 s on 32 vCPUs (AMD EPYC)."]}